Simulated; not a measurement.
{"formula": "BaCuInF7", "space_group": "C2/c", "property": "effective masses", "method": {"name": "r²SCAN without spin–orbit coupling or phonons, as the bare bands' conductivity masses, averaged over each edge's carriers at 300 K", "program": "The DFT code and BoltzTraP2 26.3.1", "known_error": "We have no test on magnets or on bands as narrow as its electrons' and holes', whose masses depend strongly on the functional, and whose real carriers often hop as small polarons."}, "notes": ["A carrier's mass is the harmonic mean over directions.", "The distance to the next band is the least at one k-point, among the states within 0.1 eV of the edge.", "Spin–orbit coupling on its heavy atoms can change the masses markedly.", "The moments are held in their order, which a real crystal may have lost at 300 K. Another order, even of nearly the same energy, can halve or double a heavy mass.", "Values are capped at 50 mₑ. A heavier mass is only rough, and the interpolation's noise can make it far too light.", "The remaining notes are on the crystal's structure and ground state.", "r²SCAN can choose the wrong magnetic order, or give one to a crystal that really has none."], "caution": "Some of these results are doubtful; see the notes after them.", "structure": {"cell": {"a": 9.583, "b": 9.581, "c": 7.747, "beta": 126.76}, "sites": [["Ba", "4e", 0, 0.3882, 0.25], ["Cu", "4c", 0.25, 0.25, 0], ["In", "4a", 0, 0, 0], ["F", "4e", 0, 0.9019, 0.25], ["F", "8f", 0.116, 0.3848, 0.0101], ["F", "8f", 0.1428, 0.1532, 0.4962], ["F", "8f", 0.2255, 0.1233, 0.1797]], "relaxed_in": "r²SCAN", "starting_structure": "a calculated one from the Materials Project"}, "values": {"electron_mass_mₑ": "over 50", "electron_masses_by_direction_mₑ": {"along b": "over 50", "along c": "over 50", "normal to the bc plane": "over 50"}, "electron_density_of_states_mass_mₑ": 29, "effective_density_of_conduction_states_at_300_K_per_cm3": 4e+21, "distance_to_the_next_conduction_band_of_its_spin_eV": 0.0, "hole_mass_mₑ": "over 50", "hole_masses_by_direction_mₑ": {"at 6° from [10−1]": "over 50", "at 9° from [101]": "over 50", "along b": "over 50"}, "hole_density_of_states_mass_mₑ": 32, "effective_density_of_valence_states_at_300_K_per_cm3": 4.5e+21, "distance_to_the_next_valence_band_of_its_spin_eV": 0.0}, "ground_state": {"method": "r²SCAN", "program": "dft", "energy_above_hull_meV_per_atom": 9, "magnetic_order": "antiferromagnetic", "kind_of_order_is_decided_in_this_method": false}, "notes_on_the_results": {"notes": ["Electrons: 140 mₑ along b, 220 along c and 10000 normal to the bc plane, with a harmonic mean of 260. Their density-of-states mass, with all bands and valleys, is 29.3 mₑ. At the edge's own wavevector, the next band of its spin lies 0.03 eV higher. Among the states within 0.1 eV of the edge, that vertical distance falls to zero.", "Holes: 560 mₑ at 6° from [10−1], 800 at 9° from [101] and 870 along b, with a harmonic mean of 720. Their density-of-states mass, with all bands and valleys, is 31.8 mₑ. At the edge's own wavevector, the next band of its spin lies 0.01 eV lower. Among the states within 0.1 eV of the edge, that vertical distance falls to zero.", "The gap of these bands, 2.21 eV, is well under HSE06's, 5.42, but HSE06 can overstate the gaps of such compounds, so either may be the nearer.", "The magnetic cell is twice as large as the crystal's primitive cell. That folds the bands, so the next band can be the same one, brought from another wavevector.", "The interpolation failed our checks on a uniform k-mesh of 108 points, so these masses are from one of 240, with any finer points near the band edges.", "A check of the slopes at some points suggests that the interpolation makes the electrons about 10% too light.", "The remaining notes are on the crystal's structure and ground state.", "The magnetic order is undecided, since the lowest states are too close to rank with confidence.", "The gap depends on the order: in r²SCAN and on the same k-points, another state, with a net moment of 1.0 μB per formula unit, has a gap that is 0.13 eV narrower.", "Without a U, the gap in r²SCAN of a compound with moments on an open d shell can be several times too narrow."]}, "run_times": {"this_property": ["r²SCAN single point with band energies, 13 runs (40 atoms, 64 k-points, spin-polarised): from 34 s (bands at 1 k-point) to 3.3 min (bands at 160 k-points) on 16 vCPUs (AMD EPYC), summing to 24 min.", "BoltzTraP2, band interpolation and Boltzmann transport, 2 runs (40 atoms, 16 bands): 5 s (40 irreducible k-points) and 5 s (84 irreducible k-points) on 4 vCPUs (AMD EPYC).", "Together these used 6.3 vCPU-hours."]}}